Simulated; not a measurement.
{"material": "Gd on CdTe(001)", "family": "semiconductors under one contact", "design": {"semiconductor": "CdTe", "face": "(001)", "contact": "Gd"}, "name": "Gd on CdTe(001)", "semiconductor": "CdTe", "semiconductor_face": "(001)", "contact": "Gd", "contact_structure": "hcp", "contact_space_group": "P6_3/mmc", "spin": "none, so any magnetic order is left out", "terminating_element": null, "segregated_element": null, "method": "Periodic cells of alternating semiconductor and contact, each with two interfaces and its own orientation of the contact, which takes the strain. The learned potential PET-MAD chose each cell's endings and arrangement. Our DFT code then relaxed all but the semiconductor's middle in r²SCAN (PAW, 480 eV). A barrier joins r²SCAN's Fermi level to the bulk's HSE06 band edges through the electrostatic potential in that middle, with spin–orbit coupling in the valence edge. It and the interface energy are means of the cell's two interfaces. The interface energy is against the bulk semiconductor and the strained contact, whose strain energy is the learned potential's, at the chemical potentials given, which are in the middle of any range that is left free, and against the pure element for any added atoms. That with no reservoir has each cell at the potentials that favour it least, of those that the two crystals allow. A relaxation has settled once its forces are under 0.12 eV/Å and the next step promises under 0.03 eV, or once they are under 0.35 eV/Å and two steps have gained under 0.03 eV.", "check_against_measurements": {"summary": "The calculated electron barriers were compared with 84 published values, for cleanly laid metals and a few silicides on 16 semiconductors, and their difference between two semiconductors under one contact was 0.42 eV off (root mean square), or 0.38 eV without two partly finished cases. Diamond, SiC, GaN and ZnO were then set aside, as their barriers had been 0.6 to 1.2 eV off in separate checks of changing the contact, and on the other eleven it was 0.30 eV off, against 0.58 eV for predicting none, with barriers that were 0.16 eV too low on average, and nearly 0.4 eV on ZnS, ZnTe and CdTe. The difference between two contacts on one III–V crystal was worse than predicting none, and so was that between two nitrides or other such compounds on Si or Ge. On Ge, counting a later comparison, six of the seven contacts that were calculated under 0.35 eV measure 0.49 to 0.60. The ordered alloys, InAs, GaSb, AlSb, AlP, BP, BAs, BeTe, CdSe, the polar faces of CdS, compound contacts on any of these but Si and Ge, hole barriers, interface energies and the effect of changing the face are unchecked.", "properties": {"electron barrier": {"bar": "missed, with an error in a change of 0.42 eV, against a bar of 0.40 and 1.50 for predicting no change, once two partly finished cases are counted", "least_change_taken_as_resolved": "0.45 eV"}}, "failed": {"a barrier's change between two contacts on one III–V crystal": "an error in a change of 0.22 eV, against a bar of 0.40 and 0.17 for predicting no change", "a barrier's change between two nitrides or other such compounds on Si or Ge": "an error in a change of 0.36 eV, against a bar of 0.40 and 0.26 for predicting no change"}}, "known_limit": "Where our DFT code holds a lanthanide's 4f shell in the core, it uses pslibrary's PAW files with an added f projector. That projector was set by agreement with VASP, so a repeat in VASP isn't wholly independent.", "notes": ["the 4f electrons of Gd are held in the core, as for a trivalent atom", "every interface is clean and at 0 K; the search lets the outer 3 to 4 Å of each crystal mix, which for a reactive metal can take up most or all of the contact, as that may be only 11 Å thick", "the search is short and can miss the lowest arrangement, and the barriers have no image lowering or band bending", "the k-mesh is shifted to leave out the zone's centre, so states at a band's very edge aren't sampled; a negative barrier means that the Fermi level lies in the band, and its size is rough", "VASP supplied the band edges' small steps from the k-mesh to the true extrema, and the spin–orbit shift", "the learned potential was given Y in place of Gd"], "caution": "Some of these results are doubtful; see the notes after them.", "electron_barrier_eV": -0.15, "hole_barrier_eV": 1.39, "hse06_band_gap_eV": 1.24, "interface_energy_J_per_m2": -1.84, "interface_energy_with_no_reservoir_J_per_m2": -1.54, "values_are": "means over the cells", "cells_without_a_result": 0, "barrier_standard_error_eV": 0.24, "barrier_standard_error_is": "from the difference between a cell's two interfaces", "chemical_potentials_against_the_elements_eV": {"Cd": -0.57, "Te": -0.57, "Gd": 0.0}, "cells": [{"contact_face": "(0001)", "contact_strains_percent": [3.2, -0.7], "area_angstrom2": 107.6, "formula": "Cd35Gd52Te41", "electron_barrier_eV": -0.05, "hole_barrier_eV": 1.3, "interface_energy_J_per_m2": -1.83, "rough_electron_barriers_at_the_semiconductors_upper_and_lower_faces_from_the_field_in_its_middle_eV": [-0.26, 0.16], "depth_of_the_deepest_atom_whose_bonding_differs_from_the_bulks_angstrom": 4.9, "k_mesh": [4, 2, 1], "largest_force_eV_per_angstrom": 0.065, "relaxation_settled": true, "thickest_mixed_layer_angstrom": 3.6, "contact_atoms": 52, "contact_atoms_over_3.6_angstrom_from_the_semiconductors": 18, "structure_from_the_learned_potential": {"lattice_angstrom": [[4.639, 4.639, 0.0], [-13.917, 9.278, 0.0], [4.08, 0.355, 39.155]], "species": ["Gd", "Gd", "Gd", "Gd", "Gd", "Gd", "Gd", "Gd", "Gd", "Te", "Te", "Te", "Cd", "Cd", "Te", "Te", "Gd", "Gd", "Gd", "Gd", "Gd", "Gd", "Gd", "Gd", "Te", "Cd", "Cd", "Te", "Te", "Cd", "Te", "Te", "Cd", "Cd", "Cd", "Cd", "Cd", "Te", "Te", "Te", "Te", "Te", "Cd", "Cd", "Cd", "Cd", "Cd", "Te", "Te", "Te", "Te", "Te", "Cd", "Cd", "Cd", "Cd", "Cd", "Te", "Te", "Te", "Te", "Te", "Cd", "Cd", "Cd", "Cd", "Cd", "Te", "Te", "Te", "Te", "Te", "Cd", "Cd", "Cd", "Cd", "Cd", "Te", "Te", "Te", "Te", "Te", "Cd", "Cd", "Gd", "Te", "Gd", "Cd", "Gd", "Cd", "Gd", "Gd", "Te", "Gd", "Gd", "Cd", "Te", "Te", "Gd", "Te", "Te", "Gd", "Gd", "Gd", "Gd", "Gd", "Gd", "Gd", "Gd", "Gd", "Gd", "Gd", "Gd", "Gd", "Gd", "Gd", "Gd", "Gd", "Gd", "Gd", "Gd", "Gd", "Gd", "Gd", "Gd", "Gd", "Gd", "Gd"], "cartesian_positions_angstrom": [[0.527, 5.97, -15.217], [3.28, 3.491, -15.156], [-2.965, 5.237, -15.11], [-5.592, 7.698, -15.037], [-9.261, 6.577, -15.032], [-8.333, 10.087, -14.958], [-1.842, 8.733, -14.757], [-11.781, 9.125, -14.802], [-0.597, 2.513, -14.664], [1.398, 4.05, -12.831], [-3.51, 3.209, -12.853], [-3.572, 7.241, -12.713], [-7.155, 6.539, -12.68], [-9.535, 8.444, -12.48], [-6.815, 10.71, -12.252], [0.532, 0.487, -12.134], [-1.118, 5.697, -11.873], [-9.984, 11.441, -11.797], [-4.928, 5.202, -10.88], [-4.262, 9.573, -10.873], [-2.15, 1.334, -10.67], [-7.562, 8.378, -10.144], [0.515, 3.148, -10.058], [-11.514, 8.48, -9.901], [-2.321, 4.222, -9.399], [-2.093, 8.04, -9.138], [3.141, 3.401, -8.944], [-8.676, 10.787, -8.76], [-5.036, 7.344, -8.707], [0.113, 6.232, -8.788], [-9.355, 6.716, -8.342], [0.189, 0.876, -8.215], [-6.989, 11.604, -6.473], [-1.56, 6.924, -6.489], [-7.011, 6.953, -6.532], [2.11, 2.378, -6.571], [-3.09, 2.324, -6.457], [-11.598, 9.278, -4.92], [-2.32, 9.278, -4.92], [-6.959, 9.278, -4.92], [2.32, 4.639, -4.92], [-2.32, 4.639, -4.92], [-4.639, 9.278, -3.28], [0.0, 4.639, -3.28], [-4.639, 4.639, -3.28], [-9.278, 9.278, -3.28], [0.0, 0.0, -3.28], [-9.278, 6.959, -1.64], [0.0, 6.959, -1.64], [-4.639, 6.959, -1.64], [-9.278, 11.598, -1.64], [0.0, 2.32, -1.64], [-2.32, 6.959, 0.0], [2.32, 2.32, 0.0], [-2.32, 2.32, 0.0], [-6.959, 6.959, 0.0], [-6.959, 11.598, 0.0], [-2.32, 9.278, 1.64], [2.32, 4.639, 1.64], [-2.32, 4.639, 1.64], [-6.959, 9.278, 1.64], [-11.598, 9.278, 1.64], [0.0, 4.639, 3.28], [-9.278, 9.278, 3.28], [0.0, 0.0, 3.28], [-4.639, 4.639, 3.28], [-4.639, 9.278, 3.28], [0.0, 6.959, 4.92], [-9.278, 11.598, 4.92], [0.0, 2.32, 4.92], [-4.639, 6.959, 4.92], [-9.278, 6.959, 4.92], [2.309, 2.377, 6.654], [-6.972, 6.899, 6.416], [-6.98, 11.738, 6.491], [-2.294, 2.294, 6.593], [-2.312, 6.879, 6.517], [-6.556, 9.272, 8.046], [-11.097, 9.257, 8.19], [-2.618, 9.288, 8.188], [-2.643, 4.633, 8.305], [1.885, 4.714, 8.386], [-8.767, 8.388, 9.77], [-4.807, 3.311, 9.81], [-6.021, 6.821, 9.787], [0.305, 1.834, 10.321], [-0.476, 4.768, 10.42], [-2.976, 6.998, 10.521], [-4.826, 9.965, 10.54], [-8.455, 11.075, 10.821], [3.234, 3.939, 11.034], [-11.489, 9.078, 11.196], [-6.878, 5.451, 12.315], [-7.723, 8.422, 12.686], [-1.0, 7.382, 12.89], [-4.582, 7.675, 12.94], [1.33, 5.299, 13.026], [-2.4, 4.434, 13.168], [0.033, 2.276, 13.218], [-6.014, 11.322, 13.206], [-10.582, 11.096, 13.399], [-6.601, 5.491, 15.428], [-8.227, 11.533, 15.507], [3.083, 4.576, 15.555], [-5.69, 9.033, 15.621], [-3.06, 6.5, 15.65], [-3.685, 2.87, 15.708], [-0.422, 4.246, 15.794], [-9.271, 8.034, 15.813], [-12.07, 10.468, 15.99], [1.113, 5.403, 18.549], [-0.099, 1.831, 18.587], [-1.452, 8.017, 18.417], [-2.539, 4.483, 18.524], [-8.704, 5.875, 18.408], [-5.152, 6.966, 18.448], [-11.375, 8.399, 18.559], [-7.728, 9.544, 18.502], [-10.272, 12.052, 18.493], [-0.509, 3.927, 21.351], [3.118, 4.821, 21.346], [-3.03, 6.499, 21.353], [-4.046, 2.953, 21.353], [-5.664, 9.052, 21.326], [-6.683, 5.428, 21.323], [-8.261, 11.578, 21.505], [-9.181, 7.962, 21.328], [-11.778, 10.593, 21.348]]}, "structure_relaxed_in_r2scan": {"lattice_angstrom": [[4.639, 4.639, 0.0], [-13.917, 9.278, 0.0], [4.087, 0.393, 39.196]], "species": ["Gd", "Gd", "Gd", "Gd", "Gd", "Gd", "Gd", "Gd", "Gd", "Te", "Te", "Te", "Cd", "Cd", "Te", "Te", "Gd", "Gd", "Gd", "Gd", "Gd", "Gd", "Gd", "Gd", "Te", "Cd", "Cd", "Te", "Te", "Cd", "Te", "Te", "Cd", "Cd", "Cd", "Cd", "Cd", "Te", "Te", "Te", "Te", "Te", "Cd", "Cd", "Cd", "Cd", "Cd", "Te", "Te", "Te", "Te", "Te", "Cd", "Cd", "Cd", "Cd", "Cd", "Te", "Te", "Te", "Te", "Te", "Cd", "Cd", "Cd", "Cd", "Cd", "Te", "Te", "Te", "Te", "Te", "Cd", "Cd", "Cd", "Cd", "Cd", "Te", "Te", "Te", "Te", "Te", "Cd", "Cd", "Gd", "Te", "Gd", "Cd", "Gd", "Cd", "Gd", "Gd", "Te", "Gd", "Gd", "Cd", "Te", "Te", "Gd", "Te", "Te", "Gd", "Gd", "Gd", "Gd", "Gd", "Gd", "Gd", "Gd", "Gd", "Gd", "Gd", "Gd", "Gd", "Gd", "Gd", "Gd", "Gd", "Gd", "Gd", "Gd", "Gd", "Gd", "Gd", "Gd", "Gd", "Gd", "Gd"], "cartesian_positions_angstrom": [[0.459, 5.97, -15.262], [3.218, 3.384, -15.202], [-2.947, 5.239, -15.204], [-5.629, 7.622, -15.243], [-9.256, 6.527, -15.064], [-8.358, 9.974, -14.989], [-1.833, 8.69, -14.759], [-11.773, 9.06, -14.824], [-0.632, 2.519, -14.536], [1.358, 4.111, -12.831], [-3.512, 3.247, -12.889], [-3.722, 7.208, -12.811], [-7.09, 6.623, -12.717], [-9.502, 8.393, -12.429], [-6.849, 10.764, -12.282], [0.594, 0.488, -12.15], [-1.195, 5.75, -11.91], [-10.054, 11.433, -11.896], [-4.944, 5.153, -10.826], [-4.182, 9.615, -10.964], [-2.124, 1.357, -10.672], [-7.487, 8.382, -10.077], [0.508, 3.179, -10.019], [-11.584, 8.447, -9.838], [-2.323, 4.266, -9.31], [-2.182, 8.007, -9.186], [3.185, 3.341, -9.03], [-8.699, 10.735, -8.7], [-4.997, 7.327, -8.645], [0.076, 6.336, -8.864], [-9.343, 6.71, -8.339], [0.121, 0.848, -8.174], [-6.983, 11.613, -6.496], [-1.592, 6.917, -6.573], [-7.007, 6.947, -6.544], [2.141, 2.399, -6.64], [-2.968, 2.255, -6.622], [-11.598, 9.278, -4.92], [-2.32, 9.278, -4.92], [-6.959, 9.278, -4.92], [2.32, 4.639, -4.92], [-2.32, 4.639, -4.92], [-4.639, 9.278, -3.28], [0.0, 4.639, -3.28], [-4.639, 4.639, -3.28], [-9.278, 9.278, -3.28], [0.0, 0.0, -3.28], [-9.278, 6.959, -1.64], [0.0, 6.959, -1.64], [-4.639, 6.959, -1.64], [-9.278, 11.598, -1.64], [0.0, 2.32, -1.64], [-2.32, 6.959, 0.0], [2.32, 2.32, 0.0], [-2.32, 2.32, 0.0], [-6.959, 6.959, 0.0], [-6.959, 11.598, 0.0], [-2.32, 9.278, 1.64], [2.32, 4.639, 1.64], [-2.32, 4.639, 1.64], [-6.959, 9.278, 1.64], [-11.598, 9.278, 1.64], [0.0, 4.639, 3.28], [-9.278, 9.278, 3.28], [0.0, 0.0, 3.28], [-4.639, 4.639, 3.28], [-4.639, 9.278, 3.28], [0.0, 6.959, 4.92], [-9.278, 11.598, 4.92], [0.0, 2.32, 4.92], [-4.639, 6.959, 4.92], [-9.278, 6.959, 4.92], [2.3, 2.347, 6.703], [-6.976, 6.893, 6.456], [-6.981, 11.719, 6.495], [-2.291, 2.32, 6.631], [-2.308, 6.943, 6.492], [-6.634, 9.267, 8.064], [-11.174, 9.212, 8.205], [-2.625, 9.26, 8.202], [-2.65, 4.722, 8.257], [1.854, 4.72, 8.36], [-8.821, 8.366, 9.761], [-4.495, 3.301, 10.071], [-5.976, 6.794, 9.788], [0.304, 1.832, 10.395], [-0.524, 4.793, 10.492], [-2.909, 7.041, 10.527], [-4.754, 9.929, 10.549], [-8.506, 11.051, 10.719], [3.21, 3.933, 11.03], [-11.494, 9.018, 11.313], [-6.814, 5.508, 12.365], [-7.676, 8.536, 12.701], [-1.019, 7.352, 12.925], [-4.579, 7.712, 12.96], [1.358, 5.308, 13.09], [-2.388, 4.429, 13.209], [0.061, 2.294, 13.335], [-5.875, 11.359, 13.28], [-10.579, 11.132, 13.431], [-6.665, 5.59, 15.464], [-8.193, 11.633, 15.431], [3.034, 4.478, 15.576], [-5.707, 9.069, 15.697], [-3.117, 6.457, 15.643], [-3.582, 2.825, 15.708], [-0.397, 4.318, 15.811], [-9.21, 8.143, 15.888], [-12.102, 10.479, 16.036], [1.104, 5.358, 18.627], [-0.142, 1.822, 18.624], [-1.421, 8.014, 18.405], [-2.519, 4.51, 18.51], [-8.698, 5.897, 18.43], [-5.157, 6.983, 18.477], [-11.416, 8.367, 18.584], [-7.738, 9.57, 18.588], [-10.264, 12.013, 18.505], [-0.53, 3.95, 21.354], [3.104, 4.724, 21.347], [-3.045, 6.491, 21.26], [-3.976, 2.967, 21.317], [-5.645, 9.053, 21.324], [-6.699, 5.435, 21.309], [-8.308, 11.582, 21.509], [-9.208, 7.928, 21.301], [-11.808, 10.558, 21.353]]}}, {"contact_face": "(10-10)", "contact_strains_percent": [6.5, -3.0], "area_angstrom2": 107.6, "formula": "Cd33Gd41Te41", "electron_barrier_eV": -0.24, "hole_barrier_eV": 1.48, "interface_energy_J_per_m2": -1.85, "rough_electron_barriers_at_the_semiconductors_upper_and_lower_faces_from_the_field_in_its_middle_eV": [-0.66, 0.19], "depth_of_the_deepest_atom_whose_bonding_differs_from_the_bulks_angstrom": 5.1, "k_mesh": [4, 2, 1], "largest_force_eV_per_angstrom": 0.062, "relaxation_settled": true, "thickest_mixed_layer_angstrom": 3.8, "contact_atoms": 41, "contact_atoms_over_3.6_angstrom_from_the_semiconductors": 11, "structure_from_the_learned_potential": {"lattice_angstrom": [[4.639, 4.639, 0.0], [-13.917, 9.278, 0.0], [-0.276, 2.328, 35.187]], "species": ["Gd", "Gd", "Gd", "Gd", "Gd", "Gd", "Gd", "Gd", "Gd", "Gd", "Te", "Te", "Te", "Te", "Gd", "Te", "Gd", "Cd", "Gd", "Cd", "Gd", "Cd", "Gd", "Te", "Gd", "Te", "Te", "Cd", "Te", "Te", "Cd", "Cd", "Cd", "Cd", "Cd", "Te", "Te", "Te", "Te", "Te", "Cd", "Cd", "Cd", "Cd", "Cd", "Te", "Te", "Te", "Te", "Te", "Cd", "Cd", "Cd", "Cd", "Cd", "Te", "Te", "Te", "Te", "Te", "Cd", "Cd", "Cd", "Cd", "Cd", "Te", "Te", "Te", "Te", "Te", "Cd", "Cd", "Cd", "Cd", "Cd", "Te", "Te", "Te", "Te", "Te", "Cd", "Cd", "Cd", "Gd", "Gd", "Gd", "Gd", "Gd", "Te", "Te", "Te", "Te", "Cd", "Te", "Te", "Gd", "Gd", "Gd", "Gd", "Gd", "Gd", "Gd", "Gd", "Gd", "Gd", "Gd", "Gd", "Gd", "Gd", "Gd", "Gd", "Gd", "Gd", "Gd", "Gd"], "cartesian_positions_angstrom": [[-4.232, 10.382, -15.134], [2.641, 2.942, -15.05], [-1.108, 3.954, -14.946], [-4.977, 4.82, -14.991], [-7.755, 11.315, -14.54], [-10.058, 8.978, -14.128], [-6.427, 7.985, -13.956], [-2.84, 7.309, -14.141], [0.159, 0.59, -13.786], [1.24, 6.28, -13.874], [0.874, 3.241, -12.552], [-3.02, 4.663, -12.581], [-6.906, 5.292, -12.385], [-8.056, 9.393, -11.704], [-5.167, 10.965, -11.704], [-11.949, 8.592, -11.622], [-10.264, 11.57, -11.498], [-4.761, 7.772, -11.311], [-0.719, 7.434, -11.17], [1.656, 5.446, -10.837], [-1.311, 3.348, -10.401], [4.088, 4.741, -9.63], [-6.439, 5.693, -9.304], [-2.923, 7.599, -9.006], [-7.185, 9.157, -8.743], [-9.485, 6.711, -8.662], [-3.856, 4.192, -8.958], [-0.05, 5.65, -8.498], [-9.382, 11.337, -8.346], [-0.234, 2.244, -7.842], [-6.993, 11.68, -6.539], [-1.474, 6.951, -6.385], [-6.393, 6.975, -6.59], [2.29, 2.347, -6.517], [-3.098, 2.34, -6.421], [-11.598, 9.278, -4.92], [-2.32, 9.278, -4.92], [-6.959, 9.278, -4.92], [2.32, 4.639, -4.92], [-2.32, 4.639, -4.92], [-4.639, 9.278, -3.28], [0.0, 4.639, -3.28], [-4.639, 4.639, -3.28], [-9.278, 9.278, -3.28], [0.0, 0.0, -3.28], [-9.278, 6.959, -1.64], [0.0, 6.959, -1.64], [-4.639, 6.959, -1.64], [-9.278, 11.598, -1.64], [0.0, 2.32, -1.64], [-2.32, 6.959, 0.0], [2.32, 2.32, 0.0], [-2.32, 2.32, 0.0], [-6.959, 6.959, 0.0], [-6.959, 11.598, 0.0], [-2.32, 9.278, 1.64], [2.32, 4.639, 1.64], [-2.32, 4.639, 1.64], [-6.959, 9.278, 1.64], [-11.598, 9.278, 1.64], [0.0, 4.639, 3.28], [-9.278, 9.278, 3.28], [0.0, 0.0, 3.28], [-4.639, 4.639, 3.28], [-4.639, 9.278, 3.28], [0.0, 6.959, 4.92], [-9.278, 11.598, 4.92], [0.0, 2.32, 4.92], [-4.639, 6.959, 4.92], [-9.278, 6.959, 4.92], [2.351, 2.265, 6.482], [-6.989, 6.94, 6.537], [-6.952, 11.656, 6.505], [-2.307, 2.322, 6.519], [-2.282, 7.024, 6.562], [1.662, 4.543, 8.07], [-6.811, 9.351, 8.187], [-2.461, 9.293, 8.348], [-11.328, 9.37, 8.342], [-2.743, 4.584, 8.408], [-4.761, 6.925, 8.822], [-8.707, 12.155, 9.384], [-0.725, 6.068, 10.063], [-2.374, 2.086, 10.026], [-8.981, 9.099, 10.271], [2.311, 2.604, 10.388], [-4.719, 9.468, 10.548], [-5.163, 4.62, 10.85], [-0.227, 0.53, 11.361], [-7.111, 7.01, 11.65], [-6.476, 11.631, 11.698], [-2.996, 7.522, 11.944], [0.198, 4.005, 12.051], [-9.925, 10.554, 12.669], [-2.78, 3.421, 12.654], [-12.619, 8.983, 13.863], [2.282, 5.186, 13.881], [-9.067, 7.824, 13.996], [-1.36, 6.106, 13.995], [-5.215, 7.253, 14.142], [-2.746, 9.391, 14.733], [-6.878, 10.359, 14.838], [-0.171, 2.982, 15.106], [-3.955, 4.005, 15.297], [-10.494, 11.358, 15.402], [-10.917, 8.465, 17.037], [-7.178, 7.545, 17.048], [4.04, 4.854, 17.069], [0.42, 5.744, 17.104], [-3.232, 6.758, 17.119], [1.576, 2.472, 18.286], [-8.454, 10.849, 18.159], [-1.983, 3.507, 18.221], [-5.666, 4.429, 18.212], [-4.856, 9.872, 17.922]]}, "structure_relaxed_in_r2scan": {"lattice_angstrom": [[4.639, 4.639, 0.0], [-13.917, 9.278, 0.0], [-0.246, 2.26, 35.25]], "species": ["Gd", "Gd", "Gd", "Gd", "Gd", "Gd", "Gd", "Gd", "Gd", "Gd", "Te", "Te", "Te", "Te", "Gd", "Te", "Gd", "Cd", "Gd", "Cd", "Gd", "Cd", "Gd", "Te", "Gd", "Te", "Te", "Cd", "Te", "Te", "Cd", "Cd", "Cd", "Cd", "Cd", "Te", "Te", "Te", "Te", "Te", "Cd", "Cd", "Cd", "Cd", "Cd", "Te", "Te", "Te", "Te", "Te", "Cd", "Cd", "Cd", "Cd", "Cd", "Te", "Te", "Te", "Te", "Te", "Cd", "Cd", "Cd", "Cd", "Cd", "Te", "Te", "Te", "Te", "Te", "Cd", "Cd", "Cd", "Cd", "Cd", "Te", "Te", "Te", "Te", "Te", "Cd", "Cd", "Cd", "Gd", "Gd", "Gd", "Gd", "Gd", "Te", "Te", "Te", "Te", "Cd", "Te", "Te", "Gd", "Gd", "Gd", "Gd", "Gd", "Gd", "Gd", "Gd", "Gd", "Gd", "Gd", "Gd", "Gd", "Gd", "Gd", "Gd", "Gd", "Gd", "Gd", "Gd"], "cartesian_positions_angstrom": [[-4.322, 10.464, -15.25], [2.736, 2.98, -15.19], [-1.054, 4.072, -15.008], [-4.939, 4.922, -14.996], [-7.744, 11.314, -14.572], [-10.101, 9.033, -14.22], [-6.479, 8.049, -14.052], [-2.933, 7.471, -14.17], [0.226, 0.646, -13.891], [1.389, 6.344, -13.832], [0.952, 3.332, -12.692], [-2.917, 4.753, -12.615], [-6.846, 5.359, -12.356], [-8.073, 9.442, -11.795], [-5.124, 10.989, -11.776], [-12.011, 8.642, -11.624], [-10.28, 11.585, -11.551], [-4.866, 7.817, -11.274], [-0.772, 7.352, -11.281], [1.651, 5.398, -10.809], [-1.251, 3.29, -10.498], [4.019, 4.683, -9.498], [-6.392, 5.6, -9.25], [-2.964, 7.498, -9.037], [-7.169, 9.131, -8.862], [-9.44, 6.762, -8.699], [-3.805, 4.053, -9.029], [-0.154, 5.611, -8.53], [-9.335, 11.343, -8.298], [-0.201, 2.248, -7.818], [-6.906, 11.667, -6.586], [-1.465, 6.951, -6.39], [-6.419, 7.001, -6.565], [2.315, 2.336, -6.532], [-3.161, 2.349, -6.464], [-11.598, 9.278, -4.92], [-2.32, 9.278, -4.92], [-6.959, 9.278, -4.92], [2.32, 4.639, -4.92], [-2.32, 4.639, -4.92], [-4.639, 9.278, -3.28], [0.0, 4.639, -3.28], [-4.639, 4.639, -3.28], [-9.278, 9.278, -3.28], [0.0, 0.0, -3.28], [-9.278, 6.959, -1.64], [0.0, 6.959, -1.64], [-4.639, 6.959, -1.64], [-9.278, 11.598, -1.64], [0.0, 2.32, -1.64], [-2.32, 6.959, 0.0], [2.32, 2.32, 0.0], [-2.32, 2.32, 0.0], [-6.959, 6.959, 0.0], [-6.959, 11.598, 0.0], [-2.32, 9.278, 1.64], [2.32, 4.639, 1.64], [-2.32, 4.639, 1.64], [-6.959, 9.278, 1.64], [-11.598, 9.278, 1.64], [0.0, 4.639, 3.28], [-9.278, 9.278, 3.28], [0.0, 0.0, 3.28], [-4.639, 4.639, 3.28], [-4.639, 9.278, 3.28], [0.0, 6.959, 4.92], [-9.278, 11.598, 4.92], [0.0, 2.32, 4.92], [-4.639, 6.959, 4.92], [-9.278, 6.959, 4.92], [2.341, 2.262, 6.51], [-7.014, 6.95, 6.573], [-6.948, 11.697, 6.548], [-2.307, 2.293, 6.539], [-2.279, 7.05, 6.567], [1.84, 4.548, 8.123], [-6.83, 9.364, 8.174], [-2.494, 9.29, 8.338], [-11.36, 9.383, 8.335], [-2.699, 4.612, 8.322], [-4.767, 6.938, 8.717], [-8.765, 12.14, 9.322], [-0.624, 6.007, 9.989], [-2.293, 2.173, 10.094], [-8.998, 9.058, 10.311], [2.358, 2.601, 10.649], [-4.747, 9.417, 10.637], [-5.122, 4.631, 10.836], [-0.219, 0.517, 11.388], [-7.108, 6.919, 11.619], [-6.473, 11.656, 11.641], [-2.954, 7.431, 11.882], [0.077, 4.043, 12.044], [-9.755, 10.485, 12.77], [-2.878, 3.436, 12.734], [-12.588, 8.957, 13.841], [2.234, 5.192, 13.831], [-9.038, 7.684, 14.022], [-1.353, 6.13, 14.058], [-5.202, 7.23, 14.132], [-2.792, 9.374, 14.649], [-6.891, 10.274, 14.804], [-0.183, 2.944, 15.078], [-4.088, 4.028, 15.398], [-10.583, 11.468, 15.376], [-10.862, 8.459, 16.982], [-7.152, 7.404, 17.122], [4.016, 4.888, 17.022], [0.511, 5.692, 17.115], [-3.184, 6.846, 17.138], [1.55, 2.384, 18.276], [-8.466, 10.909, 18.075], [-1.967, 3.621, 18.247], [-5.549, 4.471, 18.369], [-4.96, 9.843, 17.923]]}}], "notes_on_the_results": {"notes": ["in cells 1 and 2 the two interfaces together are rich in the semiconductor's anions, as the search could choose among a face's endings and add atoms; a real contact with fewer to draw on could have another barrier", "at electron barriers under 0.12 eV the Fermi level is inside r²SCAN's own conduction band, whose electrons may hold the barrier up", "in all of its cells the two crystals have mixed, so the interface isn't abrupt: the barrier there is that of the mixed layer found, and not of the contact's own crystal and face, and the interface energy includes the heat of that reaction, as far as this thin cell and short search let it go", "the search could add or remove atoms at the chemical potentials given, as if from a reservoir, and the interface energy includes what that gained; had the two crystals been their only source, with pure elements left over, the same cells would give −1.54 J/m², or less if those elements reacted in turn", "the calculated gap is 0.2 to 0.4 eV narrower than the measured one"]}, "run_times": ["structure search with the learned potential PET-MAD, 2 runs (115 to 128 atoms): 608 to 655 s each on 16 vCPUs (AMD EPYC).", "r²SCAN relaxation in our DFT code, 2 runs (115 to 128 atoms): 2,164 to 3,239 s each on 16 vCPUs (AMD EPYC, Intel Xeon).", "r²SCAN single point in our DFT code (128 atoms): 416 s on 60 vCPUs (Intel Xeon).", "r²SCAN single point in our DFT code (115 atoms): 1,221 s on 16 vCPUs (Intel Xeon)."]}